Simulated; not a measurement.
{"formula": "SrRu3O12", "space_group": "R3c", "property": "electric field gradients and quadrupole couplings", "method": {"name": "r²SCAN", "program": "dft", "known_error": "In our tests on 74 crystals, none a known magnet or with a U, 83 quadrupole couplings lay typically 10% from the measured ones, but small ones can be far off, and in four salts with nearly degenerate d orbitals Fe's Mössbauer splittings were mostly 1.6 to 3 times too large."}, "notes": ["The gradients are for atoms at rest. Vzz is the tensor's principal value of largest size. A coupling is the size of eQVzz/h, for the isotope's tabulated quadrupole moment Q (Stone, IAEA, INDC(NDS)-0833, 2021). A site's number counts its element's sites in the structure's order.", "The gradients are those of the magnetic state, whose order, uneven filling of the orbitals or slight distortion can give a site a gradient or an asymmetry that the structure's symmetry forbids. Where it makes a site's atoms differ, the largest is given. An NQR line leaves out the hyperfine field of that order, which would split it.", "The remaining notes are on the crystal's structure and ground state.", "Without a U, r²SCAN can turn an insulating oxide or halide with moments into a metal.", "r²SCAN can give a metal moments that are too large, or that the real one lacks, and can choose the wrong order."], "caution": "Some of these results are doubtful; see the notes after them.", "structure": {"cell": {"a": 8.785, "c": 28.5}, "sites": [["Sr", "6a", 0, 0, 0], ["Ru", "18b", 0.0139, 0.3632, 0.2738], ["O", "18b", 0.0176, 0.4733, 0.3241], ["O", "18b", 0.0773, 0.2325, 0.5619], ["O", "18b", 0.0867, 0.5354, 0.9501], ["O", "18b", 0.0962, 0.5402, 0.5977]], "relaxed_in": "r²SCAN", "starting_structure": "a calculated one from the Alexandria database"}, "values": {"sites": {"Sr": {"Vzz_1e21_V_per_m2": -3.54, "asymmetry": 0.0, "isotope": "87Sr", "quadrupole_coupling_size_MHz": 26.1, "highest_NQR_line_MHz": 4.35}, "Ru": {"Vzz_1e21_V_per_m2": -9.9, "asymmetry": 0.46, "isotope": "101Ru", "quadrupole_coupling_size_MHz": 110, "highest_NQR_line_MHz": 31.8}, "O1": {"Vzz_1e21_V_per_m2": 7.45, "asymmetry": 0.49, "Vzz_axis": "towards a neighbouring Ru", "isotope": "17O", "quadrupole_coupling_size_MHz": 4.61, "highest_NQR_line_MHz": 1.33}, "O2": {"Vzz_1e21_V_per_m2": 6.52, "asymmetry": 0.93, "Vzz_axis": "towards a neighbouring Ru", "isotope": "17O", "quadrupole_coupling_size_MHz": 4.04, "highest_NQR_line_MHz": 1.08}, "O3": {"Vzz_1e21_V_per_m2": 5.57, "asymmetry": 0.92, "Vzz_axis": "towards a neighbouring Ru", "isotope": "17O", "quadrupole_coupling_size_MHz": 3.45, "highest_NQR_line_MHz": 0.925}, "O4": {"Vzz_1e21_V_per_m2": 7.51, "asymmetry": 0.48, "Vzz_axis": "towards a neighbouring Ru", "isotope": "17O", "quadrupole_coupling_size_MHz": 4.65, "highest_NQR_line_MHz": 1.34}}}, "ground_state": {"method": "r²SCAN", "program": "dft", "energy_above_hull_meV_per_atom": 127, "magnetic_order": "ferromagnetic", "kind_of_order_is_decided_in_this_method": false}, "notes_on_the_results": {"notes": ["By Löwdin's projections, O1's p orbital along the axis of Vzz holds 1.41 electrons, and the two across it 1.61 each on average; O2's p orbital along the axis of Vzz holds 1.44 electrons, and the two across it 1.62 each on average; O4's p orbital along the axis of Vzz holds 1.41 electrons, and the two across it 1.61 each on average. These counts move charge from anions to cations, so they compare only between sites with like neighbours, and to about 0.03 electron. In our tests such counts followed large changes of a gradient, but not always those of about 10%.", "At Sr and Ru, a coarser mesh of k-points may change the gradient by up to a quarter, or by 0.04 × 10²¹ V/m² where it is small.", "Where the asymmetry is near 1, Vzz's sign and axis say little.", "The remaining notes are on the crystal's structure and ground state.", "The magnetic order is undecided, since the lowest states are too close to rank with confidence.", "The ground state's Fermi level lies about 0.2 eV above a gap of about 2.5 eV, with 4 electrons between them for every 32 atoms."]}, "run_times": {"this_property": ["r²SCAN single point with electric field gradients, 2 runs (32 atoms, spin-polarised): 59 s (108 k-points) and 96 s (196 k-points) on 16 vCPUs (AMD EPYC).", "r²SCAN single point (32 atoms, 196 k-points, spin-polarised): 1.7 min on 16 vCPUs (AMD EPYC).", "Together these used 68 vCPU-minutes."]}}